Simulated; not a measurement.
{"formula": "Y2Cu3Ga", "space_group": "Fmmm", "property": "optical response and colour of a metal", "method": {"name": "r²SCAN", "program": "dft", "known_error": "In our tests on 21 metals, its reflectance near 633 nm missed the measured one by 4 percentage points in the median, but by 19 to 28 in copper, TiN and AuAl₂, and in an earlier test by 38 in VN."}, "notes": ["The spectrum is that of independent particles, without local fields or spin–orbit coupling. The free electrons' damping isn't calculated, but taken as 0.1 eV. The transitions between bands are smeared by 0.1 eV, and their lifetimes, which would smooth peaks and dips, are left out.", "A reflectance is a flat surface's at normal incidence, and the colour is that of its mirror reflection in daylight. They and ε are means over polarisations. The film is free-standing and has that mean ε, and the sunlight is AM1.5G. The sphere is far smaller than the wavelength, and a value for a range is a mean over photon energy.", "r²SCAN puts the filled d bands of Cu too high, so any transitions from them begin too low, in a true metal by some tenths of an eV.", "The lowest plasmon is taken as the first energy at which ε₁ rises through zero with an ε₂ under 2, or under 5 if that zero is sharp. The strongest peak of energy loss can lie far higher. Over 8 eV ε₁ often grazes zero, so the plasmon can be many eV wide, and another zero could have counted. Its energy hasn't been tested against measurement."], "structure": {"cell": {"a": 7.339, "b": 8.421, "c": 14.689}, "sites": [["Y", "8f", 0.25, 0.25, 0.25], ["Y", "8g", 0.2405, 0, 0], ["Cu", "8i", 0, 0, 0.1669], ["Cu", "16m", 0, 0.2489, 0.4171], ["Ga", "8i", 0, 0, 0.3345]], "relaxed_in": "r²SCAN", "starting_structure": "a calculated one from the Alexandria database"}, "values": {"unscreened_plasma_energy_of_free_electrons_eV": 4.25, "least_unscreened_plasma_energy_over_polarisations_eV": 3.74, "polarisation_of_plasmon_and_onset": "along c", "lowest_plasmon_eV": 12.98, "interband_onset_eV": null, "reflectance_percent": {"450 nm": 41, "550 nm": 70, "633 nm": 75, "650 nm": 76}, "permittivity_at_633_nm": {"ε1": -12, "ε2": 9.1}, "interband_ε2": {"0.5 eV": 99, "0.75 eV": 66, "1 eV": 38, "1.25 eV": 22, "1.5 eV": 16, "2 eV": 8.4, "3 eV": 6.1, "5 eV": 6.9}, "plasmonic_quality_−ε1/ε2_at_633_nm": 1.4, "colour_CIELAB": {"L*": 87, "a*": -4, "b*": 24, "C*": 25}, "sunlight_absorbed_by_an_opaque_piece_percent": 30, "daylight_through_a_10_nm_film_percent": 47, "width_of_hyperbolic_range_eV": 0.0, "absorption_of_a_small_sphere_in_water_um2_per_um3": {"400 to 700 nm": 35, "700 to 1350 nm": 3.8}, "mean_interband_ε2_from_800_to_2500_nm": 44}, "ground_state": {"method": "r²SCAN", "program": "dft", "energy_above_hull_meV_per_atom": 39, "magnetic_order": "none"}, "notes_on_the_results": {"notes": ["The free electrons' plasma energy is 4.25 eV (3.7 along a, 4.2 along b and 4.8 along c). The plasmon is given for light polarised along c, where the crystal conducts best. That polarisation's ε₁ first rises through zero at 3.38 eV, but with an ε₂ of 4.8 that is too damped to count as a plasmon. With such a loss a zero counts only if its width is under a fifth of its energy, and this one's width is 2.75 eV. The lowest zero that is sharp, or has little loss, is the plasmon at 12.98 eV.", "Up to 8 eV, the mean ε₂ of the transitions between bands has a local peak of 7.7 at 4.7 eV. For light polarised along c, the ε₂ of the transitions between bands is already over 1 at 0.3 eV, the lowest energy that is looked at, so no onset is given. A clear window, in which it stays under 1 just above the plasmon, is looked for only where the plasmon lies under 5 eV.", "At 633 nm, by axis, ε is −11 + 13i along a, −14 + 7.1i along b and −13 + 7.0i along c. Depending on the polarisation, it reflects 67% along a, 80% along b and 78% along c, a contrast of 13 points.", "Between 0.5 and 5 eV, a small sphere of it in water absorbs with its most prominent peak at 2.60 eV, where its cross-section for each volume is 61 μm² per μm³ and ε is −3.9 + 3.9i for the polarisation that absorbs most. The sphere's plasmon needs ε₁ near −3.5 and a small ε₂.", "From 3.81 eV to 4.87 eV, ε₁ is negative for one polarisation and positive for another, and that is the widest of several such stretches. But to count as hyperbolic it has to be larger in size than ε₂ in both, and no such range is 0.05 eV wide. Within that stretch it comes nearest at 4.48 eV, where ε is −1.4 + 6.5i along a, 2.0 + 8.5i along b and 2.2 + 7.9i along c."]}, "run_times": {"this_property": ["r²SCAN single point with independent-particle optics (12 atoms, 252 k-points, 180 bands, k·p interpolation between the k-points): 3.4 min on 4 vCPUs (AMD EPYC)."]}}